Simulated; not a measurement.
{"fragment": "H", "formula": "H", "covered_by": "(MeCp)*, 3 in the cell, or 1.9 a nm²", "abbreviations": {"MeCp": "methylcyclopentadienyl, C6H7"}, "face": "Rh(111)", "about": "Part of a network of reactions for the thermal atomic layer deposition of Rh on itself. The slab was cut from the crystal at rev-vdW-DF2's lattice (a = 3.811 Å), and is 6.6 Å thick, with its lowest 50% of atoms held. In rev-vdW-DF2's tests of this slab with Cl, CO and an adatom, a finer k-mesh than the energies' moved an energy of adsorption by up to 0.01 eV (0.6%), a wider cell (where the site was the same) by 0.04 eV (2.1%), and more held layers by 0.06 eV (3.0%), where the percentages are of those energies' mean size. The clean slab has no moment in rev-vdW-DF2, but r²SCAN+rVV10 has a magnetic state that is 3 meV an atom lower, which isn't used.", "method": "Plane-wave PAW DFT in our DFT code. rev-vdW-DF2 made the structures and vibrations, from starts that learned potentials proposed, and r²SCAN+rVV10, optB88-vdW and RPBE are single points on those structures. optB88-vdW is close kin to rev-vdW-DF2, so their agreement shows little. RPBE has no dispersion, so it binds large fragments too weakly, to the slab and to each other. A star marks what is adsorbed. Energies are electronic, with no zero-point energy unless they say so. PET-MAD ran with D3 dispersion. The slab is Rh100, with its lowest 50 atoms held, in a cell of 1.57 nm² by 25 Å, with a dipole correction. Its k-mesh is 2×2 shifted for structures and 3×3 for energies, which are extrapolated from a Gaussian smearing of 0.2 eV. Each energy had a search for lower electronic states. rev-vdW-DF2's also tested for a magnet, and the other methods have spin only where it found one. In a bond or a structure the slab's atoms are marked (s) and the layer's (l), and z is from the slab's highest atom under the layer alone. Atoms count as bonded within 1.22 times the sum of their covalent radii plus 0.1 Å, and hollows of different stacking aren't told apart. Wavenumbers are with the slab held still, so by the reduced mass the stretch of a bond to one of its atoms is too low, by up to about half where that atom is much the lighter. The layer is held still too, so the stretch of a heavy atom's bond to one of its light atoms can be several times too low. The layer's copies are spectators, and whatever the equation names is added to them. Every structure has that same count, which stay whole on the slab but are arranged anew, and its energy is taken against the layer alone, as its own search arranged it, which needn't be the lowest way. What is added can squeeze the spectators into the rest of a small cell, which can cost more than on a wide face at this coverage. Only a metal atom that is added, bare or in a complex, may bond to spectators, and not if one of its ligands is their like. Any other bond to one counts as another species, and so as another step. Whether such a layer would form, or last at a process's temperature, isn't tested here.", "the_layer_alone_in_rev-vdW-DF2": {"copies_by_their_bonds": {"C to 1 Rh (×5)": 3}}, "known_errors": ["Against 9 binding energies of H, O and small molecules on Ru, Rh and Ir, derived from measurements, the mean absolute error was 0.33 eV (29% of the mean size) in rev-vdW-DF2, 0.49 (43%) in r²SCAN+rVV10, 0.33 (29%) in optB88-vdW and 0.29 (25%) in RPBE. In rev-vdW-DF2, all of them were too strong. RPBE's error is mostly that of NH₃ and two alkanes, which it binds too weakly or not at all. In rev-vdW-DF2, 7 differences between them of over 0.2 eV (0.61 on average) were 25% off, and 100% had the right sign. So rev-vdW-DF2 missed our pass mark (0.2 eV and 25%, with differences under 50% off and 85% right in sign). Trends between faces are barely tested. No measured case had a halogen, a precursor or a large ligand, or was on Mo or a compound.", "That check is of clean faces. Among spectators only two values were checked, water's binding among O on Ru and CO's barrier to burning among O on Rh (with 0.44 of a layer, against the measured 0.5), and the mean absolute error was 0.18 eV (20% of the mean size) in rev-vdW-DF2, 0.33 (37%) in r²SCAN+rVV10, 0.18 (21%) in optB88-vdW and 0.27 (30%) in RPBE. These are too few for a pass.", "A lower arrangement may exist. A fragment that is no step's reactant has seldom had such a start.", "Of 161 random states and tops on covered faces, a search twice as long from another seed found one lower by over 0.1 eV for 29 (18%), by 1.12 eV at most, and only a higher one for 25. It found one for 1 of the 2 that had none.", "In 14 random cases with no spin in the narrower cells, VASP's r²SCAN+rVV10 gave the saddles' heights over their two ends within 0.008 eV of this program's on average (1.0% of their mean size), and 0.04 eV at worst."], "search": "The learned potential PET-MAD relaxed 73 starts, and then 32 changes to the lowest. Some were set aside, as a spectator broke up (5 starts); it bonded to a spectator (1 start). Another learned potential relaxed the lowest again. DFT relaxed 4 of the proposed structures.", "reaction": "0.5 H2(g) → H*", "its_energy_eV": {"covered": {"rev-vdW-DF2": -0.49, "r²SCAN+rVV10": -0.6, "optB88-vdW": -0.43, "RPBE": -0.26, "range": "0.34 eV, 76% of their mean size (0.17 eV without RPBE)", "signs": "agree"}, "clean": {"rev-vdW-DF2": -0.52, "r²SCAN+rVV10": -0.64, "optB88-vdW": -0.46, "RPBE": -0.37}}, "rise_from_the_clean_face_eV": {"rev-vdW-DF2": 0.03, "r²SCAN+rVV10": 0.03, "optB88-vdW": 0.03, "RPBE": 0.11, "range": "0.08 eV, of values near zero (0.00 eV without RPBE)", "signs": "too near zero to tell"}, "in_rev-vdW-DF2": {"bonded": "H to 3 Rh", "bonded_on_the_clean_face": "H to 3 Rh", "bonds_to_the_slab_Å": {"H1–Rh(s)": [1.85, 1.86, 1.86]}, "bader_charge_e": -0.18, "work_function_eV": {"the_layer_alone": 3.85, "with_it": 3.86}, "wavenumbers_cm-1": "728 756 1090", "to_the_nearest_spectators_Å": ["H1–H(l) 3.10", "H1–H(l) 3.67", "H1–H(l) 4.53"], "structure_Å": "H1 0.00 0.00 0.79; Rh(s) -0.04 -1.58 -0.20; Rh(s) -1.38 0.77 -0.19; Rh(s) 1.35 0.79 -0.18; H(l) 0.53 -2.65 2.31; H(l) -2.92 1.54 2.40; H(l) 1.25 4.06 2.34"}, "notes": ["Some of the clean face's values are from a cell of another width."], "run_times": ["a search for a fragment's layers with the learned potential PET-MAD (191 atoms): 3,828 s on 16 vCPUs (AMD EPYC).", "anneals by molecular dynamics, and relaxations with a learned potential, and not DFT (139 atoms): 109 s on one shared H100.", "relaxations with a learned potential, and not DFT, 2 runs (139 to 140 atoms): 1 to 2 s each on one shared H100.", "rev-vdW-DF2 relaxation of a slab in our DFT code, 9 runs (139 to 140 atoms): 173 to 542 s each on 16 vCPUs (AMD EPYC, Intel Xeon).", "a run of our DFT code that needed more memory (139 atoms): 1,418 s on 16 vCPUs (AMD EPYC).", "rev-vdW-DF2 single point on a slab in our DFT code, with a search for lower electronic states (139 atoms): 635 s on 32 vCPUs (AMD EPYC).", "a search for a fragment's poses with the learned potential PET-MAD (101 atoms): 57 s on 16 vCPUs (AMD EPYC).", "a search for a fragment's poses among spectators with the learned potential PET-MAD (140 atoms): 626 s on 16 vCPUs (Intel Xeon).", "rev-vdW-DF2 single point on a slab in our DFT code, with a search for lower electronic states, 3 runs (139 to 140 atoms): 92 to 1,276 s each on 16 vCPUs (AMD EPYC, Intel Xeon).", "r²SCAN+rVV10 single point on a slab in our DFT code, with a search for lower electronic states, 2 runs (139 to 140 atoms): 407 to 1,041 s each on 16 vCPUs (Intel Xeon).", "optB88-vdW single point on a slab in our DFT code, with a search for lower electronic states, 2 runs (139 to 140 atoms): 375 to 456 s each on 16 vCPUs (Intel Xeon).", "RPBE single point on a slab in our DFT code, with a search for lower electronic states, 2 runs (139 to 140 atoms): 117 to 139 s each on 16 vCPUs (AMD EPYC).", "rev-vdW-DF2 force constants of an adsorbate by finite differences in our DFT code (140 atoms): 218 s on 16 vCPUs (AMD EPYC)."]}